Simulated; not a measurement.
{"series": "Ions by the loss of allyl from M(allyl)(CO)2, in the gas", "what_changes": "the central atom, M", "about": "These values are gathered from the members' own records, and the series may have further members that aren't given here. A pair of members is compared in the methods that have both. The methods disagree on it if two put it in opposite orders, each by more than any stated margin, and it's otherwise too close to tell if one is within that margin. Signs are counted likewise. A percentage is null where the mean size is within the margin. Agreement between methods doesn't show that they're right.", "quantities": [{"quantity": "the threshold at 0 K of dissociative attachment, with the electron on what is lost, in eV", "methods_and_checks": ["A threshold is the least energy that an electron has to bring for the parts at rest, with no barrier or resonance calculated, and a negative one means that the step gives out energy. Single points in PySCF, in a triple-zeta basis with diffuse functions (quadruple zeta for CCSD(T)), on ωB97X-D3(BJ) structures, with a shared spin–orbit shift and, unless the value is vertical, zero-point energy. A member may never have been made. Each ion has the lowest form that any start reached. Other isomers weren't searched for, and may lie lower. Thresholds of attachment aren't checked against measurements."], "members": [{"member": "e⁻ + Mo(allyl)(CO)2 → Mo(CO)2 + allyl⁻", "note": "The quartet of Mo(allyl)(CO)2 lies too close to its doublet to be sure of its spin. The singlet of Mo(CO)2 lies too close to its triplet to be sure of its spin.", "ωB97M-V": 2.5, "PBE0-D3(BJ)": 2.52, "r²SCAN-D4": 2.47, "B2GP-PLYP-D3(BJ)": 2.66, "CCSD(T)": 2.61}, {"member": "e⁻ + Ru(allyl)(CO)2 → Ru(CO)2 + allyl⁻", "ωB97M-V": 2.74, "PBE0-D3(BJ)": 2.74, "r²SCAN-D4": 2.69, "B2GP-PLYP-D3(BJ)": 2.63, "CCSD(T)": 2.65}, {"member": "e⁻ + Co(allyl)(CO)2 → Co(CO)2 + allyl⁻", "note": "ωB97M-V is 0.72 eV from CCSD(T) for this value, so the main value is unsure. In the reference determinant of B2GP-PLYP-D3(BJ), Co(CO)2 is a mixture of spins (⟨S²⟩ is 0.92, against 0.75 for a pure doublet), which makes B2GP-PLYP-D3(BJ) less sure.", "ωB97M-V": 1.89, "PBE0-D3(BJ)": 2.04, "r²SCAN-D4": 2.45, "B2GP-PLYP-D3(BJ)": 2.44, "CCSD(T)": 2.61}, {"member": "e⁻ + Rh(allyl)(CO)2 → Rh(CO)2 + allyl⁻", "ωB97M-V": 2.77, "PBE0-D3(BJ)": 2.77, "r²SCAN-D4": 2.83, "B2GP-PLYP-D3(BJ)": 3.04, "CCSD(T)": 3.01}, {"member": "e⁻ + Ir(allyl)(CO)2 → Ir(CO)2 + allyl⁻", "ωB97M-V": 2.87, "PBE0-D3(BJ)": 3.05, "r²SCAN-D4": 3.07, "B2GP-PLYP-D3(BJ)": 3.2, "CCSD(T)": 3.05}], "agreement": {"margin": 0.05, "all methods": {"on_each_member's_sign": {"agree": 5, "disagree": 0}, "on_each_pair's_order": {"agree": 5, "disagree": 0, "too_close_to_tell": 5}}, "PBE0-D3(BJ) against ωB97M-V": {"on_each_member's_sign": {"agree": 5, "disagree": 0}, "on_each_pair's_order": {"agree": 9, "disagree": 0, "too_close_to_tell": 1}, "mean_difference": 0.07, "mean_absolute_difference_as_percent_of_the_mean_size": 2.7, "mean_absolute_difference_in_changes_between_members_as_percent_of_their_mean_size": 22.9}, "r²SCAN-D4 against ωB97M-V": {"on_each_member's_sign": {"agree": 5, "disagree": 0}, "on_each_pair's_order": {"agree": 8, "disagree": 0, "too_close_to_tell": 2}, "mean_difference": 0.148, "mean_absolute_difference_as_percent_of_the_mean_size": 7.0, "mean_absolute_difference_in_changes_between_members_as_percent_of_their_mean_size": 65.0}, "B2GP-PLYP-D3(BJ) against ωB97M-V": {"on_each_member's_sign": {"agree": 5, "disagree": 0}, "on_each_pair's_order": {"agree": 8, "disagree": 0, "too_close_to_tell": 2}, "mean_difference": 0.24, "mean_absolute_difference_as_percent_of_the_mean_size": 11.1, "mean_absolute_difference_in_changes_between_members_as_percent_of_their_mean_size": 66.8}, "CCSD(T) against ωB97M-V": {"on_each_member's_sign": {"agree": 5, "disagree": 0}, "on_each_pair's_order": {"agree": 5, "disagree": 0, "too_close_to_tell": 5}, "mean_difference": 0.232, "mean_absolute_difference_as_percent_of_the_mean_size": 10.5, "mean_absolute_difference_in_changes_between_members_as_percent_of_their_mean_size": 78.5}}}, {"quantity": "the threshold at 0 K of dissociative ionisation, in eV", "methods_and_checks": ["A threshold is the least energy that an electron has to bring for the parts at rest, with no barrier or resonance calculated, and a negative one means that the step gives out energy. Single points in PySCF, in a triple-zeta basis with diffuse functions (quadruple zeta for CCSD(T)), on ωB97X-D3(BJ) structures, with a shared spin–orbit shift and, unless the value is vertical, zero-point energy. A member may never have been made. Each ion has the lowest form that any start reached. Other isomers weren't searched for, and may lie lower. The check that follows covers only the members that are marked as within it. On 16 measured thresholds of dissociative ionisation (of halomethanes, three hydrides and three carbonyls), ωB97M-V is off by a mean of 0.25 eV (2.1%), which passes the limit of 3% that was set beforehand, as do its trends."], "members": [{"member": "e⁻ + Mo(allyl)(CO)2 → Mo(CO)2⁺ + allyl + 2 e⁻", "note": "CCSD(T) is unsure, since its triples move it by 1.09 eV for this value. The quartet of Mo(allyl)(CO)2 lies too close to its doublet to be sure of its spin.", "ωB97M-V": 9.61, "PBE0-D3(BJ)": 9.99, "r²SCAN-D4": 10.13, "B2GP-PLYP-D3(BJ)": 10.25, "CCSD(T)": 9.89}, {"member": "e⁻ + Ru(allyl)(CO)2 → Ru(CO)2⁺ + allyl + 2 e⁻", "ωB97M-V": 10.43, "PBE0-D3(BJ)": 10.58, "r²SCAN-D4": 10.63, "B2GP-PLYP-D3(BJ)": 10.91, "CCSD(T)": 10.76}, {"member": "e⁻ + Co(allyl)(CO)2 → Co(CO)2⁺ + allyl + 2 e⁻", "note": "ωB97M-V is 1.20 eV from CCSD(T) for this value, so the main value is unsure. CCSD(T) is unsure, since its triples move it by 1.56 eV for this value.", "ωB97M-V": 9.03, "PBE0-D3(BJ)": 9.29, "r²SCAN-D4": 10.13, "B2GP-PLYP-D3(BJ)": 10.65, "CCSD(T)": 10.23}, {"member": "e⁻ + Rh(allyl)(CO)2 → Rh(CO)2⁺ + allyl + 2 e⁻", "note": "The methods disagree on the spin of Rh(CO)2⁺: the triplet is lower in ωB97M-V, by up to 0.08 eV. The relaxed Rh(CO)2⁺ is taken as the singlet in every method. ωB97M-V is 0.36 eV from CCSD(T) for this value, so the main value is unsure.", "ωB97M-V": 10.91, "PBE0-D3(BJ)": 11.03, "r²SCAN-D4": 11.17, "B2GP-PLYP-D3(BJ)": 11.48, "CCSD(T)": 11.27}, {"member": "e⁻ + Ir(allyl)(CO)2 → Ir(CO)2⁺ + allyl + 2 e⁻", "note": "The triplet of Ir(CO)2⁺ lies too close to its singlet to be sure of its spin.", "ωB97M-V": 11.83, "PBE0-D3(BJ)": 11.91, "r²SCAN-D4": 11.92, "B2GP-PLYP-D3(BJ)": 12.19, "CCSD(T)": 11.97}], "agreement": {"margin": 0.05, "all methods": {"on_each_member's_sign": {"agree": 5, "disagree": 0}, "on_each_pair's_order": {"agree": 9, "disagree": 1}}, "PBE0-D3(BJ) against ωB97M-V": {"on_each_member's_sign": {"agree": 5, "disagree": 0}, "on_each_pair's_order": {"agree": 10, "disagree": 0}, "mean_difference": 0.198, "mean_absolute_difference_as_percent_of_the_mean_size": 1.9, "mean_absolute_difference_in_changes_between_members_as_percent_of_their_mean_size": 10.7}, "r²SCAN-D4 against ωB97M-V": {"on_each_member's_sign": {"agree": 5, "disagree": 0}, "on_each_pair's_order": {"agree": 9, "disagree": 0, "too_close_to_tell": 1}, "mean_difference": 0.434, "mean_absolute_difference_as_percent_of_the_mean_size": 4.2, "mean_absolute_difference_in_changes_between_members_as_percent_of_their_mean_size": 33.9}, "B2GP-PLYP-D3(BJ) against ωB97M-V": {"on_each_member's_sign": {"agree": 5, "disagree": 0}, "on_each_pair's_order": {"agree": 9, "disagree": 1}, "mean_difference": 0.734, "mean_absolute_difference_as_percent_of_the_mean_size": 7.1, "mean_absolute_difference_in_changes_between_members_as_percent_of_their_mean_size": 38.8}, "CCSD(T) against ωB97M-V": {"on_each_member's_sign": {"agree": 5, "disagree": 0}, "on_each_pair's_order": {"agree": 9, "disagree": 1}, "mean_difference": 0.462, "mean_absolute_difference_as_percent_of_the_mean_size": 4.5, "mean_absolute_difference_in_changes_between_members_as_percent_of_their_mean_size": 31.9}}}, {"quantity": "the threshold at 0 K of dissociative attachment, with the electron on what remains, in eV", "methods_and_checks": ["A threshold is the least energy that an electron has to bring for the parts at rest, with no barrier or resonance calculated, and a negative one means that the step gives out energy. Single points in PySCF, in a triple-zeta basis with diffuse functions (quadruple zeta for CCSD(T)), on ωB97X-D3(BJ) structures, with a shared spin–orbit shift and, unless the value is vertical, zero-point energy. A member may never have been made. Each ion has the lowest form that any start reached. Other isomers weren't searched for, and may lie lower. Thresholds of attachment aren't checked against measurements."], "members": [{"member": "e⁻ + Mo(allyl)(CO)2 → Mo(CO)2⁻ + allyl", "note": "The quartet of Mo(allyl)(CO)2 lies too close to its doublet to be sure of its spin.", "ωB97M-V": 1.9, "PBE0-D3(BJ)": 1.65, "r²SCAN-D4": 1.42, "B2GP-PLYP-D3(BJ)": 1.78, "CCSD(T)": 1.62}, {"member": "e⁻ + Ru(allyl)(CO)2 → Ru(CO)2⁻ + allyl", "ωB97M-V": 2.05, "PBE0-D3(BJ)": 1.77, "r²SCAN-D4": 1.53, "B2GP-PLYP-D3(BJ)": 1.71, "CCSD(T)": 1.8}, {"member": "e⁻ + Co(allyl)(CO)2 → Co(CO)2⁻ + allyl", "note": "The methods disagree on the spin of Co(CO)2⁻: the triplet is lower in B2GP-PLYP-D3(BJ), by up to 0.11 eV. The relaxed Co(CO)2⁻ is taken as the singlet in every method. ωB97M-V is 0.77 eV from CCSD(T) for this value, so the main value is unsure. Its own record has more doubts.", "ωB97M-V": 1.69, "PBE0-D3(BJ)": 1.56, "r²SCAN-D4": 1.76, "B2GP-PLYP-D3(BJ)": 3.36, "CCSD(T)": 2.46}, {"member": "e⁻ + Rh(allyl)(CO)2 → Rh(CO)2⁻ + allyl", "ωB97M-V": 1.44, "PBE0-D3(BJ)": 1.16, "r²SCAN-D4": 0.94, "B2GP-PLYP-D3(BJ)": 0.98, "CCSD(T)": 1.26}, {"member": "e⁻ + Ir(allyl)(CO)2 → Ir(CO)2⁻ + allyl", "note": "ωB97M-V is 0.35 eV from CCSD(T) for this value, so the main value is unsure.", "ωB97M-V": 1.73, "PBE0-D3(BJ)": 1.42, "r²SCAN-D4": 1.15, "B2GP-PLYP-D3(BJ)": 1.29, "CCSD(T)": 1.38}], "agreement": {"margin": 0.05, "all methods": {"on_each_member's_sign": {"agree": 5, "disagree": 0}, "on_each_pair's_order": {"agree": 6, "disagree": 3, "too_close_to_tell": 1}}, "PBE0-D3(BJ) against ωB97M-V": {"on_each_member's_sign": {"agree": 5, "disagree": 0}, "on_each_pair's_order": {"agree": 9, "disagree": 0, "too_close_to_tell": 1}, "mean_difference": -0.25, "mean_absolute_difference_as_percent_of_the_mean_size": 14.2, "mean_absolute_difference_in_changes_between_members_as_percent_of_their_mean_size": 27.3}, "r²SCAN-D4 against ωB97M-V": {"on_each_member's_sign": {"agree": 5, "disagree": 0}, "on_each_pair's_order": {"agree": 7, "disagree": 2, "too_close_to_tell": 1}, "mean_difference": -0.402, "mean_absolute_difference_as_percent_of_the_mean_size": 24.4, "mean_absolute_difference_in_changes_between_members_as_percent_of_their_mean_size": 93.7}, "B2GP-PLYP-D3(BJ) against ωB97M-V": {"on_each_member's_sign": {"agree": 5, "disagree": 0}, "on_each_pair's_order": {"agree": 6, "disagree": 3, "too_close_to_tell": 1}, "mean_difference": 0.062, "mean_absolute_difference_as_percent_of_the_mean_size": 34.4, "mean_absolute_difference_in_changes_between_members_as_percent_of_their_mean_size": 320.3}, "CCSD(T) against ωB97M-V": {"on_each_member's_sign": {"agree": 5, "disagree": 0}, "on_each_pair's_order": {"agree": 7, "disagree": 2, "too_close_to_tell": 1}, "mean_difference": -0.058, "mean_absolute_difference_as_percent_of_the_mean_size": 20.8, "mean_absolute_difference_in_changes_between_members_as_percent_of_their_mean_size": 163.6}}}]}